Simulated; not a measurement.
{"formula": "Mg2Ga", "space_group": "P-62c", "property": "Bader charges", "method": {"name": "r²SCAN, with Bader's analysis of the density", "program": "our DFT code", "known_error": "In our tests on over 100 crystals, our DFT code's and VASP's mean charges of an element differed by 0.01 e in the median, and by about 0.3 e at most, in perchlorates, where our DFT code's match a calculation with all the electrons."}, "notes": ["Sites are numbered by element in the order of the structure's list, and are given only where an element's atoms differ by 0.05 e or more.", "A Bader charge is not an oxidation state: in a salt it's usually smaller, and in an alloy it also counts how the atoms share the space.", "Our own script averages the atoms' charges, and gives any maximum of the density on a bond between two like atoms of a non-metal or metalloid to those atoms.", "Electrons between the atoms, as in an electride, count as an atom's unless the density has a maximum there."], "values": {"mean_charges_e": {"Mg": 1.45, "Ga": -2.9}, "charges_of_unlike_sites_e": {"Ga1": -3.13, "Ga2": -2.78}, "mean_basin_volumes_Å3": {"Mg": 7.7, "Ga": 43.6}}, "structure": {"cell": {"a": 7.718, "c": 6.869}, "sites": [["Mg", "6g", 0.2777, 0, 0], ["Mg", "6h", 0.0219, 0.6269, 0.25], ["Ga", "2b", 0, 0, 0.25], ["Ga", "4f", "1/3", "2/3", 0.5347]], "relaxed_in": "r²SCAN", "starting_structure": "a measured one from the Crystallography Open Database"}, "ground_state": {"method": "r²SCAN", "program": "our DFT code", "energy_above_hull_meV_per_atom": 0, "magnetic_order": "none"}, "run_times": {"this_property": ["Our DFT code, r²SCAN single point with Bader charges (18 atoms, 392 k-points): 22 s on 16 vCPUs (AMD EPYC)."]}}